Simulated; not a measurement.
{"title": "A matched pair for the selective deposition of HfO₂: HfCl₄, with aniline as the inhibitor, on RuO₂(110) and on SiO₂", "precursor": "HfCl₄ [hafnium tetrachloride]", "inhibitor": "aniline", "series": ["Selective deposition: HfCl₄ [hafnium tetrachloride], after aniline, on two surfaces. The first is each member in turn, and the second is amorphous SiO₂ with 4.1 OH per nm²"], "method": "Plane-wave PAW DFT, on periodic slabs. Learned potentials quenched any glass and proposed the poses and paths, and r²SCAN+rVV10 refined the lowest, so it gives the structures, bond lengths and charges. The other functionals' energies are single points on those structures, with hybrids only where the slab has a gap. A lower pose or path may exist, and only a few sorts of first reaction were searched. On a layer those were up to three sorts at what is left of the surface, and one attack on the inhibitor.", "known_errors": "Such calculations failed our test of whether they predict a measured selectivity. A kinetic rule, which we fixed beforehand, turned their energies into a call of growth on one surface, on the other, or with no selectivity. It was right for 22 of 50 published cases (44%), where always saying “no selectivity” is right for 25. Of the 25 selective cases it got 6 and had 3 backwards, and it called 9 of the other 25 selective. Where all the functionals agreed it was right for 19 of 38. On 24 further cases it got 11, as does that same guess. This tests the slabs, the energies and that rule together, and says nothing of any one energy's accuracy. The simpler comparisons of rates that are given here weren't tested themselves, and neither they nor the methods' agreement should be read as a forecast of whether or where a film grows. Each surface is one small, ideal patch, which is taken to stay as it is. A rate is that of the most reactive site that was found, however scarce, so a face with few such sites can seem as reactive as one with many. Steps, grain boundaries, dirt, later reactions, the precursor's decomposition in the gas and the growth of nuclei are left out, so a ratio of first steps' rates isn't a film's selectivity. This method's transition states missed our check against measurements: r²SCAN+rVV10 put 18 of 19, mostly of small molecules on silicon and metals, lower against the gas than experiments do, and was off by 0.38 eV on average (76% of their mean size, or 3.7 decades in a rate at 250 °C), and rev-vdW-DF2 by 0.30 eV (59%). A second check judged r²SCAN+rVV10's mean errors by pass marks that we fixed beforehand. Its measurements are mostly of small molecules, and its desorptions mostly of weakly bound ones, near 200 K. The 55 free-energy barriers to desorption from metals were 22% off, mostly too high, which passes, but is no better than guessing one value for all (rev-vdW-DF2 was 30% off, mostly too low, and misses). Without Au and Ag r²SCAN+rVV10's error is 32%, which would miss. The 31 on bare oxides and graphite were 18% off, which passes (rev-vdW-DF2 was 29% off, and misses). The 20 prefactors of desorption were 1.5 decades off, mostly too high, which only just passes, but is no better than guessing one value for all. The 16 free-energy barriers to a first reaction on metals were 26% off, mostly too low, which misses (rev-vdW-DF2 was 26% off, mostly too low, and misses). The 14 free-energy barriers to a layer's decomposition on metals were 51% off, mostly too high, which misses, and is no better than guessing one value for all (rev-vdW-DF2 was 50% off, and misses). The worst was four times too high, in a perfect layer that left its fragments no free site, and 3 more layers gave no value. The 10 chances that a precursor reacts at a collision were 4.2 decades off, too high in 8, which misses, and is no better than guessing one value for all (rev-vdW-DF2 was 4.0 decades off, too high in 8, and misses). About half of those references are our estimates from the dose that saturates a face, whereas the calculation is for its best site. The 12 chances that H₂ or CH₄ reacts at a collision with a metal were 1.6 decades off, too high in 12, which passes (rev-vdW-DF2 was 1.0 decades off, too high in 10, and passes). The 43 full layers' densities were 27% off, which misses. On metals the outcome was right for 42 of 43 molecules that react on heating, and 18 of 27 that leave whole, which misses. Another 5 of its slowest cases hadn't ended. No rate was checked for a precursor of Mo, Ru or Hf, on a native oxide, or for any precursor on a layer. The SiO₂ slab isn't in its lowest form. The values here count from the slab as it was prepared, unless they say otherwise.", "definitions": "Energies are electronic ones, in eV, with no zero-point term. A binding energy, a top and a reaction energy count from the surface and the molecule apart, and are negative where they lie lower. A reaction's top is its highest saddle, or what stands in for one, and its products may lie higher still. Its barrier is that top above the whole molecule's bound state, as it's given. No barrier was searched between that state and the gas or a path's start, so the desorption barrier is taken as the binding's size. A reaction's values are those of the site where its path was followed, and its product may lie lower at another. A table of the fastest reaction's rates takes each method's own fastest at each temperature. But on a layer each reaction's way in from the gas was followed too, and gives the top where it's the harder step. A star marks what is bound to the surface, and ·H a molecule or ligand that has taken up a hydrogen.", "rates": {"about": "Rates are by transition-state theory, from each named method's energies on r²SCAN+rVV10's structures, with a value for each temperature. The spread is the range of the methods' logarithms. rev-vdW-DF2 and optB88-vdW are close kin, so their agreement shows little. Gases are ideal, with their translation, rigid rotation, symmetry number and spin. Calculated vibrations are r²SCAN+rVV10's harmonic ones, of the whole molecule and of the surface's light atoms that it engages. A small imaginary one counts as real, and any under 50 cm⁻¹ is raised to that. Vibrations from the clean face are r²SCAN+rVV10's harmonic ones for the same sort of state without the inhibitor, so they leave out any entropy that crowding takes. Estimated vibrations come from a rule of ours, which turns a gas's rigid motions into soft vibrations and is fitted to calculated ones, so their prefactors are only typical ones. On 919 calculated states, most of them outside that fit, it misses the free energy's thermal part by 12% on average (about 13-fold in a rate at 280 °C), and by far more with bulky ligands, so it's shifted to match a like calculated state where there is one. Every site is taken to cover 0.2 nm², to match the calculated one, to ignore its neighbours and to trap each molecule that strikes it while it's empty. Desorption follows from that by detailed balance. “At once” marks a constant over kT/h, about 10¹³ s⁻¹, where this theory fails and no spread is given. A reaction's rate is how fast an unreacted site is converted for good, if that were its only reaction. A product can fall back until its by-product leaves, or until a further step uses it up, which is assumed to take a second. Only the time that a site spends unreacted is counted, so a rate can exceed that step's. The rate includes the wait for a molecule, so it can't exceed the collisions, and methods that all reach that limit may still differ on the barrier. Tunnelling, other conformers and a weakly bound molecule's free gliding are left out, so the spread isn't the whole error. These are single steps on an ideal face, and not rates of growth.", "celsius": [150, 250, 350], "pressures_Pa": {"precursor": 10, "inhibitor": 100}}, "surfaces": {"RuO₂(110)": {"is": "bare RuO₂(110)", "note": "This slab's lowest state is magnetic in r²SCAN+rVV10, and more weakly so in RPBE, which wasn't checked against a measurement.", "work_function_eV": {"r²SCAN+rVV10": 5.67}}, "SiO₂": {"is": "amorphous SiO₂ with 4.1 OH per nm²", "note": "This is one patch of 1.5 nm² of one glass, whose sites differ from each other and from other patches'. It has strained small rings, and hollows about 5 Å deep.", "slab's_band_edges_from_the_vacuum_eV": {"r²SCAN+rVV10": {"highest_filled": -8.15, "lowest_empty": -1.93}, "HSE06-D3(BJ)": {"highest_filled": -9.09, "lowest_empty": -1.75}}}}, "precursor_on_the_clean_surfaces": {"RuO₂(110)": {"cell": "1.18 nm², 108 atoms before the gas, 3×3 k-points and 540 eV", "whole_molecule": {"held_by": "2 bonds between its Hf and the face's O and 2 bonds between its Cl and the face's Ru", "shortest_distances_Å": {"its Hf to the face's O": 2.07, "its Cl to the face's Ru": 2.38}, "its_most_stretched_bond": "Hf–Cl, by 19%", "bader_charge_of_the_bound_molecule_e": 0.2, "binding_energy_eV": {"r²SCAN+rVV10": -3.3, "rev-vdW-DF2": -3.07, "optB88-vdW": -3.25, "spread": "0.23 eV (7%)"}, "vibrations": "calculated", "desorption": {"log10_prefactor_per_second_at_250_C": 17.8, "log10_rate_constant_per_second": {"r²SCAN+rVV10": [-20.2, -12.9, -8.0], "rev-vdW-DF2": [-17.5, -10.7, -6.2], "optB88-vdW": [-19.6, -12.4, -7.6], "spread": [2.7, 2.2, 1.8]}}}, "fastest_reaction_by_r²SCAN+rVV10_at_250_C": {"equation": "HfCl₄ → HfCl₃* + Cl*", "sort": "scission of its Hf–Cl bond", "lengths_at_its_top_Å": {"Hf–Cl, parting": 2.7}, "bader_charge_of_the_gas's_atoms_at_its_end_e": 0.35, "barrier_eV": {"r²SCAN+rVV10": 0.14, "rev-vdW-DF2": 0.09, "optB88-vdW": 0.08, "spread": "0.06 eV (43%)"}, "top_eV": {"r²SCAN+rVV10": -3.16, "rev-vdW-DF2": -2.98, "optB88-vdW": -3.17, "spread": "0.19 eV (6%)"}, "reaction_energy_eV": {"r²SCAN+rVV10": -4.35, "rev-vdW-DF2": -4.0, "optB88-vdW": -4.16, "spread": "0.35 eV (8%)"}, "vibrations": "calculated", "log10_prefactor_per_second_at_250_C": 12.6}, "log10_rate_of_the_fastest_reaction_per_site_per_second": {"r²SCAN+rVV10": [4.2, 4.1, 4.1], "rev-vdW-DF2": [4.2, 4.1, 4.1], "optB88-vdW": [4.2, 4.1, 4.1], "spread": [0.0, 0.0, 0.0]}}, "SiO₂": {"cell": "1.45 nm², 101 atoms before the gas, 1×1 k-points and 540 eV", "whole_molecule": {"held_by": "2 bonds between its Hf and the face's O and 2 hydrogen bonds between its Cl and the face's H", "shortest_distances_Å": {"its Hf to the face's O": 2.32, "its Cl to the face's H": 2.36}, "its_most_stretched_bond": "Hf–Cl, by 6%", "bader_charge_of_the_bound_molecule_e": -0.04, "binding_energy_eV": {"r²SCAN+rVV10": -1.32, "rev-vdW-DF2": -1.03, "optB88-vdW": -1.28, "HSE06-D3(BJ)": -1.36, "ωB97M-V": -1.44, "spread": "0.41 eV (31%)"}, "vibrations": "calculated", "desorption": {"log10_prefactor_per_second_at_250_C": 17.4, "log10_rate_constant_per_second": {"r²SCAN+rVV10": [3.0, 5.7, 7.6], "rev-vdW-DF2": [6.4, 8.5, 9.9], "optB88-vdW": [3.5, 6.2, 8.0], "HSE06-D3(BJ)": [2.5, 5.4, 7.3], "ωB97M-V": [1.6, 4.6, 6.7], "spread": [4.8, 3.9, 3.2]}}}, "fastest_reaction_by_r²SCAN+rVV10_at_250_C": {"equation": "O–H* + HfCl₄ → O–HfCl₃* + HCl", "sort": "exchange of its Cl with the face's O–H", "lengths_at_its_top_Å": {"O–H, parting": 1.39, "H–Cl, forming": 1.43, "Hf–O, forming": 2.1}, "barrier_eV": {"r²SCAN+rVV10": 0.59, "rev-vdW-DF2": 0.57, "optB88-vdW": 0.59, "HSE06-D3(BJ)": 0.63, "ωB97M-V": 0.72, "spread": "0.15 eV (25%)"}, "top_eV": {"r²SCAN+rVV10": -0.73, "rev-vdW-DF2": -0.47, "optB88-vdW": -0.69, "HSE06-D3(BJ)": -0.73, "ωB97M-V": -0.72, "spread": "0.26 eV (36%)"}, "reaction_energy_with_the_by_product_in_the_gas_eV": {"r²SCAN+rVV10": -0.56, "rev-vdW-DF2": -0.43, "optB88-vdW": -0.59, "HSE06-D3(BJ)": -0.66, "ωB97M-V": -0.67, "spread": "0.24 eV (43%)"}, "desorption_barrier_of_the_by_product_eV": {"r²SCAN+rVV10": 0.5, "rev-vdW-DF2": 0.4, "optB88-vdW": 0.49, "HSE06-D3(BJ)": 0.43, "ωB97M-V": 0.49, "spread": "0.10 eV (20%)"}, "vibrations": "calculated", "log10_prefactor_per_second_at_250_C": 12.5}, "log10_rate_of_the_fastest_reaction_per_site_per_second": {"r²SCAN+rVV10": [4.2, 4.1, 4.0], "rev-vdW-DF2": [4.1, 3.7, 3.1], "optB88-vdW": [4.2, 4.1, 4.0], "HSE06-D3(BJ)": [4.2, 4.1, 4.0], "ωB97M-V": [4.1, 4.1, 4.0], "spread": [0.1, 0.4, 0.9]}}}, "inhibitor_on_the_clean_surfaces": {"RuO₂(110)": {"cell": "1.18 nm², 108 atoms before the gas, 3×3 k-points and 540 eV", "whole_molecule": {"held_by": "1 bond between its N and the face's Ru and 1 hydrogen bond between its H and the face's O", "shortest_distances_Å": {"its N to the face's Ru": 2.2, "its H to the face's O": 2.05}, "bader_charge_of_the_bound_molecule_e": 0.3, "binding_energy_eV": {"r²SCAN+rVV10": -2.5, "rev-vdW-DF2": -2.31, "optB88-vdW": -2.47, "spread": "0.19 eV (8%)"}, "vibrations": "calculated", "desorption": {"log10_prefactor_per_second_at_250_C": 18.6, "log10_rate_constant_per_second": {"r²SCAN+rVV10": [-9.6, -4.2, -0.6], "rev-vdW-DF2": [-7.4, -2.4, 1.0], "optB88-vdW": [-9.4, -4.0, -0.4], "spread": [2.2, 1.8, 1.6]}}}, "fastest_reaction_by_r²SCAN+rVV10_at_250_C": {"equation": "aniline → C₆H₆N* + H*, by C–H scission", "doubts": ["Some of these results are doubtful; see the notes after them."], "sort": "scission of one of its C–H bonds", "lengths_at_its_top_Å": {"C–H, parting": 1.4, "H–O, forming": 1.24}, "bader_charge_of_the_gas's_atoms_at_its_end_e": 0.46, "barrier_eV": {"r²SCAN+rVV10": 0.7, "rev-vdW-DF2": 0.61, "optB88-vdW": 0.69, "spread": "0.09 eV (13%)"}, "reaction_energy_eV": {"r²SCAN+rVV10": -2.49, "rev-vdW-DF2": -2.25, "optB88-vdW": -2.36, "spread": "0.24 eV (10%)"}, "vibrations": "calculated and estimated", "log10_prefactor_per_second_at_250_C": 12.8, "notes_on_the_results": {"doubts": ["By r²SCAN+rVV10 at 250 °C its product mostly falls back, so its rate rests on the assumed further step, and would be higher if that is quicker."]}}, "log10_rate_of_the_fastest_reaction_per_site_per_second": {"r²SCAN+rVV10": [0.7, 0.6, 0.5], "rev-vdW-DF2": [0.0, 0.1, 0.1], "optB88-vdW": [-0.6, -0.4, -0.3], "spread": [1.3, 1.0, 0.8]}, "other_reactions": [{"equation": "aniline → NHPh* + H*, by N–H scission", "r²SCAN+rVV10": {"reaction_energy_eV": -2.41}, "notes_on_the_results": {"doubts": ["At 250 °C its product mostly falls back."]}}]}, "SiO₂": {"cell": "1.45 nm², 101 atoms before the gas, 1×1 k-points and 540 eV", "whole_molecule": {"held_by": "1 hydrogen bond between its N and the face's H", "shortest_distances_Å": {"its N to the face's H": 1.73}, "bader_charge_of_the_bound_molecule_e": 0.11, "binding_energy_eV": {"r²SCAN+rVV10": -1.13, "rev-vdW-DF2": -1.03, "optB88-vdW": -1.3, "HSE06-D3(BJ)": -1.16, "ωB97M-V": -1.17, "spread": "0.27 eV (24%)"}, "vibrations": "calculated", "desorption": {"log10_prefactor_per_second_at_250_C": 17.4, "log10_rate_constant_per_second": {"r²SCAN+rVV10": [5.1, 7.5, 9.0], "rev-vdW-DF2": [6.3, 8.5, 9.9], "optB88-vdW": [3.1, 5.8, 7.7], "HSE06-D3(BJ)": [4.7, 7.2, 8.8], "ωB97M-V": [4.7, 7.1, 8.7], "spread": [3.2, 2.7, 2.2]}}}, "fastest_reaction_by_r²SCAN+rVV10_at_250_C": {"equation": "OH* + aniline → NHPh* + H₂O", "doubts": ["Some of these results are doubtful; see the notes after them."], "sort": "condensation of its N–H with the face's O–H group", "lengths_at_its_top_Å": {"N–H, parting": 1.34, "O–H, parting": 1.34, "Si–N, forming": 1.85, "H–O, forming": 1.18}, "barrier_eV": {"r²SCAN+rVV10": 1.66, "rev-vdW-DF2": 1.54, "optB88-vdW": 1.68, "HSE06-D3(BJ)": 1.67, "ωB97M-V": 1.8, "spread": "0.26 eV (16%)"}, "desorption_barrier_of_the_by_product_eV": {"r²SCAN+rVV10": 0.5, "rev-vdW-DF2": 0.38, "optB88-vdW": 0.46, "HSE06-D3(BJ)": 0.39, "ωB97M-V": 0.47, "spread": "0.12 eV (24%)"}, "vibrations": "calculated", "log10_prefactor_per_second_at_250_C": 11.8, "notes_on_the_results": {"doubts": ["An approximate top stands in for its transition state, so its rate is rough.", "Its top is a saddle that a separate search of ours found, and wasn't converged again here."]}}, "log10_rate_of_the_fastest_reaction_per_site_per_second": {"r²SCAN+rVV10": [-6.4, -4.9, -4.1], "rev-vdW-DF2": [-5.8, -4.7, -4.0], "optB88-vdW": [-6.5, -3.6, -3.0], "HSE06-D3(BJ)": [-6.5, -4.7, -4.0], "ωB97M-V": [-8.1, -5.9, -5.0], "spread": [2.3, 2.3, 2.0]}, "other_reactions": [{"equation": "aniline → NHPh* + H*, by N–H scission, opening one of the face's Si–O bonds", "r²SCAN+rVV10": {"reaction_energy_eV": -0.46}, "notes_on_the_results": {"doubts": ["At 250 °C its product mostly falls back."]}}]}}, "inhibitor_layers": {"RuO₂(110)": {"form": "a layer of C₆H₆N and H from aniline, held by N–Ru and C–Ru bonds (aniline → C₆H₆N* + H*)", "doubts": ["Some of these results are doubtful; see the notes after them."], "molecules_in_the_cell": 2, "molecules_per_nm2": 1.7, "height_Å": 3.6, "bonds_to_the_face": {"N–Ru": {"for_each_molecule": 1.0, "mean_Å": 2.03}, "C–Ru": {"for_each_molecule": 1.0, "mean_Å": 2.45}}, "share_of_the_face_hidden_from_above": 0.63, "widest_opening_from_above_Å": 4.3, "widest_opening_with_one_missing_Å": 6.6, "face's_protons_left_in_the_cell": {"O–H": 2}, "energy_of_adding_the_first_eV": {"r²SCAN+rVV10": -2.38, "rev-vdW-DF2": -2.24, "optB88-vdW": -2.39, "spread": "0.15 eV (6%)"}, "notes_on_the_results": {"doubts": ["By r²SCAN+rVV10's rates aniline → C₆H₆N* + H* (by scission of one of its C–H bonds) is likelier than this form, but left much more of the face open in the potential's search."]}}, "SiO₂": {"form": "a layer of C₆H₆N from aniline, held by N–Si bonds, in place of some of the face's OH (aniline + OH* → C₆H₆N* + H₂O)", "molecules_in_the_cell": 5, "molecules_per_nm2": 3.4, "height_Å": 3.9, "bonds_to_the_face": {"N–Si": {"mean_Å": 1.7}}, "hydrogen_bonds": {"the face's O–H to its N": {"for_each_molecule": 0.2, "mean_Å": 1.78}, "its N–H to the face's O": {"for_each_molecule": 0.2, "mean_Å": 2.17}}, "share_of_the_face_hidden_from_above": 0.81, "widest_opening_from_above_Å": 3.2, "widest_opening_with_one_missing_Å": 4.3, "energy_of_adding_the_first_eV": {"r²SCAN+rVV10": 0.11, "rev-vdW-DF2": 0.12, "optB88-vdW": -0.07, "HSE06-D3(BJ)": -0.05, "ωB97M-V": 0.0, "spread": "0.19 eV (173%)"}, "notes_on_the_results": {"doubts": ["By r²SCAN+rVV10 this form wouldn't be taken up in 100 s at 100 Pa and then stay for a second, between 100 and 300 °C, so the layer may not form.", "At 200 °C, with the inhibitor at 100 Pa and what it gives off at 0.1 Pa, this layer's free energy is about 0.4 eV a cell above that of a layer of 1 molecule, by r²SCAN+rVV10 and a lone molecule's thermal terms. So it would fill only with more of the inhibitor, or less of that gas."]}}}, "precursor_on_a_full_layer": {"RuO₂(110)": {"cell": "1.18 nm², with 136 atoms in the slab and its layer, 2×2 k-points and a cutoff of 540 eV", "not_searched": ["No further reaction was searched, since in the learned potential the precursor reacts freely with the face itself."], "whole_molecule": {"held_by": "bonding of its Hf to the face's O, bonding of its Cl to the face's Ru and hydrogen bonding of its Cl to an inhibitor's H", "shortest_distances_Å": {"its Cl to an inhibitor's H": 2.4, "its Cl to the face's Ru": 2.52, "its Hf to the face's O": 1.91}, "height_of_its_Hf_above_the_undisturbed_layer's_highest_heavy_atom_Å": -1.0, "bader_charge_of_the_bound_molecule_e": -0.13, "binding_energy_eV": {"r²SCAN+rVV10": -3.04, "rev-vdW-DF2": -2.55, "optB88-vdW": -2.85, "spread": "0.49 eV (16%)"}, "vibrations": "estimated", "desorption": {"log10_prefactor_per_second_at_250_C": 18.3, "log10_rate_constant_per_second": {"r²SCAN+rVV10": [-17.2, -10.4, -5.8], "rev-vdW-DF2": [-11.3, -5.6, -1.8], "optB88-vdW": [-14.9, -8.5, -4.2], "spread": [5.9, 4.8, 4.0]}}}, "fastest_reaction_by_r²SCAN+rVV10_at_250_C": {"equation": "HfCl₄ → HfCl₃* + Cl*", "doubts": ["Some of these results are doubtful; see the notes after them."], "sort": "scission of its Hf–Cl bond", "lengths_at_its_top_Å": {"Hf–Cl, parting": 2.93}, "barrier_eV": {"r²SCAN+rVV10": 0.36, "rev-vdW-DF2": -0.05, "optB88-vdW": 0.0, "spread": "0.41 eV (114%)"}, "top_eV": {"r²SCAN+rVV10": -2.68, "rev-vdW-DF2": -2.6, "optB88-vdW": -2.85, "spread": "0.25 eV (9%)"}, "reaction_energy_eV": {"r²SCAN+rVV10": -2.98, "rev-vdW-DF2": -2.81, "optB88-vdW": -3.05, "spread": "0.24 eV (8%)"}, "vibrations": "from the clean face and estimated", "log10_prefactor_per_second_at_250_C": 13.1, "notes_on_the_results": {"doubts": ["By r²SCAN+rVV10 at 250 °C its product mostly falls back, so its rate rests on the assumed further step, and would be higher if that is quicker.", "Its saddle wasn't followed down to the reactants and the products.", "The search moved inhibitors by up to 2.1 Å across the face, and the energies include that. No barrier to those moves was calculated, so the layer may block more than this shows."]}}, "log10_rate_of_the_fastest_reaction_per_site_per_second": {"r²SCAN+rVV10": [-1.1, -0.9, -0.7], "rev-vdW-DF2": [2.7, 2.2, 1.9], "optB88-vdW": [2.0, 1.6, 1.4], "spread": [3.8, 3.1, 2.6]}}, "SiO₂": "It wasn't calculated, since this layer isn't shown to stay at any of these temperatures, by any of the methods."}, "precursor_on_a_layer_with_one_molecule_missing": {"RuO₂(110)": {"cell": "1.18 nm², with 122 atoms in the slab and its layer, 2×2 k-points and a cutoff of 540 eV", "whole_molecule": {"held_by": "bonding of its Hf to the face's O, bonding of its Cl to the face's Ru and hydrogen bonding of its Cl to an inhibitor's H", "shortest_distances_Å": {"its Cl to the face's Ru": 2.37, "its Hf to the face's O": 2.06}, "height_of_its_Hf_above_the_undisturbed_layer's_highest_heavy_atom_Å": -1.5, "bader_charge_of_the_bound_molecule_e": 0.09, "binding_energy_eV": {"r²SCAN+rVV10": -3.4, "rev-vdW-DF2": -3.2, "optB88-vdW": -3.4, "spread": "0.20 eV (6%)"}, "vibrations": "estimated", "desorption": {"log10_prefactor_per_second_at_250_C": 18.3, "log10_rate_constant_per_second": {"r²SCAN+rVV10": [-21.4, -13.8, -8.7], "rev-vdW-DF2": [-19.0, -11.9, -7.1], "optB88-vdW": [-21.5, -13.9, -8.7], "spread": [2.5, 2.0, 1.6]}}}, "reactions": "No further reaction was searched, since in the learned potential the precursor reacts freely with the face itself. The products of scission of its Hf–Cl bond didn't keep their bonds as DFT relaxed them."}, "SiO₂": "It wasn't calculated, since this layer isn't shown to stay at any of these temperatures, by any of the methods."}, "comparison": {"about": "These are calculated steps on ideal slabs, and no forecast of whether or where a film grows, even where the methods agree. A rule that we built on such steps called 22 of 50 published cases of selective deposition rightly (44%), where always saying “no selectivity” gets 25. What follows comes from the same states as the rates above. The precursor's uptake is how often an empty site gains it for at least a second. Where the bound molecule stays that long, every collision is assumed to count, less any that a calculated saddle before that state turns back. Otherwise it's the collisions times the chance of its likeliest reaction that leaves its central atom there. It has a range where a product can fall back or carry that atom off, or where the whole molecule, if it ignored its neighbours, would fill most sites but leaves within a second, as the further step that uses that state up takes a second or no time. Where r²SCAN+rVV10 has a by-product leave within that second, its calculated exit is the further step, and gives no range. By our own criterion the inhibitor stays where a lone molecule takes the layer's form within 100 s at 100 Pa, and then can't return to the gas within a second. A form that loses an H to a metal, or an acidic one to a bare metallic nitride's N or a metal's adsorbed O (whose hop to the metal is assumed), stays instead unless it's over 0.2 eV uphill in free energy, with that H adsorbed or gone as H₂ at 0.1 Pa, and always where we lack the H's energy. The layer is then taken to be complete, unless heat removes one of its molecules, or takes one over the top of a scission on a metal (other than a β hydrogen's), within a second, which may only thin it, and the precursor then has no rate. Nor has it where a form that wouldn't last crosses such a top, or loses one of two fragments other than H, sooner than it returns to the gas. Otherwise, where no form stays the surface is taken to be clean, though a few molecules may still break there, and where only another form does, whose layer wasn't calculated, the precursor has no rate. A layer is full by our own cut-off on what a further molecule gains, and a missing molecule's site is as it was before the inhibitor came. Further bonds, cross-links and reactions of a molecule's leftover ligands are left out, and only a few sorts of loss were searched. A form that has given off a by-product is assumed not to return, though on a hydroxylated oxide it might, by taking a neighbouring OH's proton.", "the_inhibitor's_fate": {"RuO₂(110)": {"note": "These leave out its decomposition, which has no calculated rate.", "r²SCAN+rVV10": ["stays unless it decomposes", "stays unless it decomposes", "stays unless it decomposes"], "rev-vdW-DF2": ["stays unless it decomposes", "stays unless it decomposes", "doesn't stay"], "optB88-vdW": ["stays unless it decomposes", "stays unless it decomposes", "stays unless it decomposes"]}, "SiO₂": {"r²SCAN+rVV10": ["reacts too slowly to stay", "reacts too slowly to stay", "reacts too slowly to stay"], "rev-vdW-DF2": ["reacts too slowly to stay", "reacts too slowly to stay", "reacts too slowly to stay"], "optB88-vdW": ["reacts too slowly to stay", "reacts too slowly to stay", "reacts too slowly to stay"], "HSE06-D3(BJ)": ["reacts too slowly to stay", "reacts too slowly to stay", "reacts too slowly to stay"], "ωB97M-V": ["reacts too slowly to stay", "reacts too slowly to stay", "reacts too slowly to stay"]}}, "log10_of_the_precursor's_uptake_on_RuO₂(110)_over_that_on_SiO₂": {"without the inhibitor": {"r²SCAN+rVV10": [0.0, 0.0, 0.0], "rev-vdW-DF2": [0.1, 0.4, 1.0], "optB88-vdW": [0.0, 0.0, 0.1], "spread": [0.1, 0.4, 1.0]}}, "at_250_C": {"the inhibitor": "By r²SCAN+rVV10, on RuO₂(110) the inhibitor stays unless it decomposes, and on SiO₂ it reacts too slowly to stay. On RuO₂(110) one more molecule would still lower the free energy, by about 0.3 eV, so a real layer may be denser, and may block better. On RuO₂(110) no rate is given for the layer's loss by heat or H₂O. On SiO₂ the inhibitor would react in about 10^4.9 s, so a longer dose or a slightly lower barrier would leave some of it. On SiO₂ the inhibitor's own barrier is rough, as its top is no saddle.", "without the inhibitor": "By r²SCAN+rVV10, on RuO₂(110) the precursor binds by 3.3 eV and stays, and is assumed to be taken up at every collision, which is an upper limit, as any barrier on its way in is left out. On SiO₂ the precursor is taken up by reacting (O–H* + HfCl₄ → O–HfCl₃* + HCl), at about 10^4 s⁻¹. Its calculated uptake is within tenfold on the two by all 3 methods. It's over 1 s⁻¹ on both by all 3 methods."}}, "run_times": {"about": "Measured hours of all the calculations that this pair draws on, most of which other records share. A card is a GPU.", "programs": ["dft", "dft", "PET-MAD-S 1.6.0", "PET-OMat-S 1.0.0", "simple-dftd3 1.7"], "r²SCAN+rVV10": {"core_hours": 1297.44}, "rev-vdW-DF2": {"core_hours": 120.27}, "optB88-vdW": {"core_hours": 153.62}, "HSE06-D3(BJ)": {"core_hours": 2.75, "card_hours": 0.1}, "ωB97M-V": {"core_hours": 6.97, "card_hours": 0.2}, "searches, and other runs": {"core_hours": 517.66, "card_hours": 0.17}}}